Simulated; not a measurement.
{"formula": "InGaP2", "space_group": "R3m", "property": "point defect", "of": {"defect": "Ga on In's site"}, "method": {"name": "r²SCAN supercell at one k-point, searched from several starting structures in PBEsol, corrected for its size, and set against HSE06's band edges", "program": "VASP 6.6.1, with our DFT code for the band edges and the permittivity, and pydefect 0.10.1 for the correction", "known_error": "This sort of defect wasn't checked systematically, but donors' levels deeper than 0.1 eV were 0.4 eV from measured ones on average, and anion vacancies' 0.6 eV; formation energies were 0.5 eV off for Schottky and Frenkel pairs, nearly all in halides, and a like calculation of neutral oxygen vacancies was 0.8 eV off."}, "notes": ["Charges from +2 to −2 were calculated, in a supercell of 48 atoms whose images lie 10.6 Å apart. There, at one mean-value k-point, away from Γ, VASP relaxed 16 defect structures with PBEsol, and then, with r²SCAN, the best at each charge that the defect held. A relaxation stops, often at its first step in the second functional, once it is predicted to gain under 4 meV more in the first or 8 meV in the second, and that gain is counted. One that runs out of steps may have up to 50 meV left. The size correction (after Kumagai and Oba) uses a static permittivity of 12.2 to 12.4 by axis.", "An electron that might trap itself beside it wasn't sought. Only the nearest neighbours are listed, so longer bonds may be left out."], "caution": "Some of these results are doubtful; see the notes after them.", "structure": {"cell": {"a": 4.014, "c": 19.761}, "sites": [["In", "3a", 0, 0, 0], ["Ga", "3a", 0, 0, 0.4997], ["P", "3a", 0, 0, 0.1293], ["P", "3a", 0, 0, 0.6187]], "relaxed_in": "r²SCAN", "starting_structure": "a calculated one from the Materials Project"}, "values": {"host_band_gap_eV": 1.49, "stable_charges": [0], "transition_levels": [], "formation_energy_with_fermi_level_at_valence_band_top_eV": {"0": -0.11}, "formation_energy_with_fermi_level_in_mid_gap_eV": -0.11, "growth_for_these_energies": {"favours_the_defect": "most", "chemical_potentials_from_elements_at_0_K_eV": {"Ga": -1.05, "In": -0.76}, "in_equilibrium_with": ["the phases into which the crystal would decompose, in its place", "solid GaP from the Materials Project", "solid InP from the Materials Project"]}}, "ground_state": {"method": "r²SCAN", "program": "our DFT code", "energy_above_hull_meV_per_atom": 42, "magnetic_order": "none"}, "notes_on_the_results": {"notes": ["Its formation energy is below zero at every Fermi level, so either the crystal takes up this defect in bulk, or a competing phase that would limit it isn't listed.", "Aligned by the mean electrostatic potential, HSE06's valence-band top lies 0.25 eV below r²SCAN's, and its conduction-band bottom 0.17 eV above r²SCAN's, whose gap is 1.07 eV with the supercell's settings. Unless it is said below, a deep level stays put while those edges move, so its depth changes by that edge's shift.", "The defect is neutral at every Fermi level, with no level in the gap.", "At a charge of 0, it has 4 P at 2.35 to 2.41 Å, where In had 4 P at 2.50 to 2.55 Å.", "These energies put the crystal 42 meV per atom above its competing phases of other formulas, so it is taken as level with them, which narrows the chemical potentials' range or fixes them.", "With the Fermi level at the valence-band top, the formation energy is 1.62 eV at a charge of +2. By these runs that charge is never stable, and in a larger cell the defect may not keep it.", "The remaining notes are on the crystal's structure and ground state.", "Another structure of this formula, one from Alexandria in space group I-42d, lies 30 meV per atom below the crystal.", "At its size, the gap in r²SCAN is typically 20 to 40% too narrow, by our tests, and can be under half the real one."]}, "run_times": {"this_property": ["Our DFT code, r²SCAN single point (4 atoms, 108 k-points): 6 s on 4 vCPUs (AMD EPYC).", "Our DFT code, HSE06 single point with band energies (4 atoms, 196 k-points, bands at 1 k-point): 26 s on 16 vCPUs (AMD EPYC).", "Our DFT code, r²SCAN single point with band energies (4 atoms, 196 k-points, bands at 4 k-points): 5 s on 4 vCPUs (AMD EPYC).", "Our DFT code, r²SCAN DFPT Γ-point phonons, permittivity and Born charges with their ground state (4 atoms, 256 k-points, 864-point k-mesh for the density and further k-points of its own for the field's response): 25 s on 16 vCPUs (AMD EPYC).", "pydefect, finite-size charge corrections, 14 runs: 2 to 3 s each on 4 vCPUs, summing to 37 s.", "Its runs, timed or not, include those on the perfect crystal, and any on an element, but not those behind its hull of competing phases."]}}